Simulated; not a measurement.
{"formula": "TlV2TeO8", "space_group": "C2/m", "property": "magnetic ground state among collinear orders", "method": {"name": "r²SCAN", "program": "dft", "known_error": "On oxides and halides that come out as metals without a U in our tests, it told rightly whether a magnet has a net moment or is an antiferromagnet in 25 of 44, and gave moments to 32 of 38 that have no magnetic order. Its competing phases and elements may have used any of our builds. Put on one zero, their energies agreed within 0.13 meV per atom in nine of ten, but about one magnetic run in fifty ended in another state."}, "notes": ["The values leave out spin–orbit coupling."], "structure": {"cell": {"a": 8.758, "b": 5.707, "c": 8.008, "beta": 94.49}, "sites": [["Tl", "2a", 0, 0, 0], ["V", "4i", 0.3752, 0, 0.702], ["Te", "2c", 0, 0, 0.5], ["O", "4i", 0.2259, 0, 0.5438], ["O", "4i", 0.314, 0, 0.8866], ["O", "8j", 0.0154, 0.2427, 0.3222]], "relaxed_in": "r²SCAN", "starting_structure": "a calculated one from the Alexandria database"}, "values": {"magnetic_order": "none", "kind_of_order_is_decided_in_this_method": true, "net_moment_μB_per_formula_unit": 0.0}, "ground_state": {"method": "r²SCAN", "program": "dft", "energy_above_hull_meV_per_atom": 57}, "notes_on_the_results": {"notes": ["No lower state came from starting with parallel or opposed spins.", "The ground state's Fermi level lies about 0.3 eV above a gap of about 2.1 eV, with 1 electron between them for every 12 atoms, and about 0.6 eV below a gap of about 0.4 eV, with 1 hole between them for every 12 atoms."]}}